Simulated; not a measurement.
{"formula": "Ba4Nb2O9", "space_group": "P6_3/m", "property": "effective masses", "method": {"name": "r²SCAN without spin–orbit coupling or phonons, as the bare bands' conductivity masses, averaged over each edge's carriers at 300 K", "program": "The DFT code and BoltzTraP2 26.3.1"}, "notes": ["A carrier's mass is the harmonic mean over directions.", "The distance to the next band is the least at one k-point, among the states within 0.1 eV of the edge.", "The remaining notes are on the crystal's structure and ground state.", "In a wide-gap oxide of Ti, V, Nb, Ta, Mo or W, the gap in r²SCAN is typically 0 to 15% below the measured edge of absorption, by our tests."], "caution": "Some of these results are doubtful; see the notes after them.", "values": {"electron_mass_mₑ": 1.2, "electron_masses_by_direction_mₑ": {"in the ab plane": 1.2, "along c": 1.2}, "electron_density_of_states_mass_mₑ": 2.6, "effective_density_of_conduction_states_at_300_K_per_cm3": 1.1e+20, "conduction_bottom_at": "M", "distance_to_the_next_conduction_band_eV": 0.03, "hole_mass_mₑ": 6.6, "hole_masses_by_direction_mₑ": {"in the ab plane": 6.2, "along c": 7.6}, "hole_density_of_states_mass_mₑ": 14, "effective_density_of_valence_states_at_300_K_per_cm3": 1.3e+21, "valence_top_at": "M", "distance_to_the_next_valence_band_eV": 0.0}, "structure": {"cell": {"a": 6.09, "c": 16.548}, "sites": [["Ba", "2a", 0, 0, 0.25], ["Ba", "2b", 0, 0, 0], ["Ba", "4f", "1/3", "2/3", 0.1352], ["Nb", "4f", "1/3", "2/3", 0.6591], ["O", "6h", 0.4731, 0.0431, 0.25], ["O", "12i", 0.1102, 0.3554, 0.6088]], "relaxed_in": "r²SCAN", "starting_structure": "a calculated one from the Materials Project"}, "ground_state": {"method": "r²SCAN", "program": "dft", "energy_above_hull_meV_per_atom": 0, "magnetic_order": "none"}, "notes_on_the_results": {"on_the_method": {"known_error": "We have no test on bands as narrow as its holes', whose masses depend strongly on the functional, and whose real carriers often hop as small polarons, while in our tests the electrons' masses of 12 semiconductors were 8% off HSE06's."}}, "run_times": {"this_property": ["r²SCAN single point with band energies, 6 runs (30 atoms, 32 k-points): from 12 s (bands at 18 k-points) to 84 s (bands at 320 k-points) on 16 vCPUs (AMD EPYC), summing to 4.7 min.", "BoltzTraP2, band interpolation and Boltzmann transport (30 atoms, 16 bands, 357 irreducible k-points): 22 s on 4 vCPUs (AMD EPYC).", "Together these used 77 vCPU-minutes."]}}